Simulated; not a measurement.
{"material": "monolayer SnS₂ on NbC(100)", "family": "contacts to monolayer semiconductors", "design": {"channel": "SnS2", "contact": "NbC", "face": null}, "system": "monolayer SnS₂ on NbC(100)", "channel": "SnS₂", "contact": "NbC", "contact_structure": "rock salt", "contact_face": "(100)", "method": "One unstrained sheet on a slab of the contact, relaxed in r²SCAN+rVV10 by our DFT code, with 0.1 eV of Gaussian smearing, from a structure that the learned potential PET-MAD had chosen and relaxed. The free sheet's HSE06 band edges, with spin–orbit shifts from r²SCAN in VASP, are placed by the electrostatic potential at the sheet's innermost atoms. The values are the cells' weighted mean.", "check_against_measurements": {"summary": "Against published spectra of 18 monolayers on clean conductors (such as those of Bruix et al.), hole barriers were 0.20 eV off (root mean square, and 0.64 at worst), and the change from one channel to another 0.13 eV off, while three monolayer transistors' electron barriers (Xing et al. and Liu et al.) were 0.16 to 0.63 eV under the calculated ones. The change from one contact to another is much less sure: in those spectra it was 0.23 eV off, no better than predicting no change (0.20), and in devices, mostly of thicker flakes that were calculated as one sheet, it was 0.34 eV off against 0.42, a gain that rests on one laboratory's series, with only 5 of 14 large calculated changes measured at half their size or more. One more measured contact gave no result, as its relaxation didn't settle. A later comparison, with one spectrum each of MoSSe, WSSe, PtTe₂, phosphorene, arsenene and PbI₂ (such as that of Sakano et al.), was worse: their hole barriers were 0.38 eV off (0.73 for phosphorene), and a change of channel 0.41 eV, against 0.73 for predicting none. Beyond those, only the dichalcogenides of Mo and W, PtSe₂, InSe and GaSe were compared. The other properties, the metallic compounds and most of the other contacts weren't.", "properties": {"electron barrier": {"bar": "missed, with an error of 0.23 eV in a change of contact in spectra, against 0.20 for predicting no change, though it met the bar in devices and, over all the spectra, for a change of channel", "least_change_taken_as_resolved": "0.45 eV"}, "hole barrier": {"bar": "missed, with an error of 0.23 eV in a change of contact in spectra, against 0.20 for predicting no change, though it met the bar in devices and, over all the spectra, for a change of channel", "least_change_taken_as_resolved": "0.45 eV"}}, "failed": {"a barrier's change between two contacts, against spectra": "an error in a change of 0.23 eV, against a bar of 0.40 and 0.20 for predicting no change, though it beat that against devices"}}, "limits": "This is an ideal, clean and static contact to an undoped sheet, unlike a metal that is evaporated straight onto one. The free sheet's edges are moved rigidly, which leaves out the contact's screening of the gap and the mixing of their states. Barriers read from transistors can be far lower. Only pure Fe, Co and Ni have spin, and no charge density wave is looked for, though a contact's free top layer can relax into one. The sheet can shift one thin slab's work function by up to about 0.3 eV.", "caution": "Some of these results are doubtful; see the notes after them.", "definitions": "The electron barrier is the sheet's conduction edge less the Fermi level, and the hole barrier the Fermi level less its valence edge. The spacing is between the two facing planes of atoms. The work of separation parts the two without letting either relax.", "free_sheet": {"structure": "1T", "lattice_A": [3.655, 3.655], "ionisation_energy_eV": 7.399, "electron_affinity_eV": 4.935}, "values": {"electron_barrier_eV": 0.103, "hole_barrier_eV": 2.36, "work_function_of_slab_underside_eV": 3.73, "vacuum_level_change_on_adding_sheet_eV": 1.292, "rigid_work_of_separation_J_per_m2": 1.179, "spacing_between_outer_planes_A": 2.651}, "cells": [{"contact_thickness": "4 planes", "contact_strains": [0.0108, 0.0005], "area_A2": 80.99, "weight": 0.5, "values": {"electron_barrier_eV": 0.037, "hole_barrier_eV": 2.427, "work_function_of_slab_underside_eV": 3.713, "vacuum_level_change_on_adding_sheet_eV": 1.247, "rigid_work_of_separation_J_per_m2": 1.087, "spacing_between_outer_planes_A": 2.672}, "largest_force_eV_per_A": 0.028, "structure_from_learned_potential": {"cell_A": [[-0.0, 6.331, 0.0], [-12.793, -3.165, 0.0], [0.0, 0.0, 26.476]], "symbols": ["Sn", "S", "S", "Sn", "S", "S", "Sn", "S", "S", "Sn", "S", "S", "Sn", "S", "S", "Sn", "S", "S", "Sn", "S", "S", "Nb", "Nb", "Nb", "Nb", "Nb", "Nb", "Nb", "Nb", "C", "C", "C", "C", "C", "C", "C", "C", "Nb", "Nb", "Nb", "Nb", "Nb", "Nb", "Nb", "Nb", "C", "C", "C", "C", "C", "C", "C", "C", "Nb", "Nb", "Nb", "Nb", "Nb", "Nb", "Nb", "Nb", "C", "C", "C", "C", "C", "C", "C", "C", "Nb", "Nb", "Nb", "Nb", "Nb", "Nb", "Nb", "Nb", "C", "C", "C", "C", "C", "C", "C", "C"], "positions_A": [[-22.631, 2.063, 18.026], [-22.655, 4.194, 19.452], [-20.819, 3.132, 16.49], [-18.99, 2.061, 18.022], [-18.972, 4.192, 19.45], [-17.076, 3.137, 16.486], [-20.814, 5.231, 17.991], [-20.81, 7.327, 19.476], [-19.01, 6.294, 16.453], [-15.34, 2.073, 18.024], [-15.305, 4.197, 19.47], [-13.425, 3.141, 16.467], [-17.146, 5.236, 18.004], [-17.17, 7.341, 19.476], [-15.403, 6.304, 16.467], [-11.686, 2.072, 18.002], [-11.658, 4.178, 19.475], [-9.816, 3.132, 16.454], [-13.49, 5.239, 18.024], [-13.524, 7.362, 19.47], [-11.758, 6.301, 16.486], [-0.044, 0.003, 13.687], [-3.248, 0.004, 13.662], [-6.419, 0.004, 13.636], [-9.568, 0.004, 13.638], [0.049, 3.169, 13.665], [-3.159, 3.169, 13.688], [-6.385, 3.169, 13.695], [-9.612, 3.169, 13.695], [-11.19, -1.586, 13.808], [-1.598, 1.583, 13.806], [-4.8, 1.586, 13.807], [-7.997, 1.587, 13.806], [-11.194, 1.585, 13.808], [-1.603, 4.748, 13.806], [-4.804, 4.746, 13.808], [-7.997, -1.588, 13.806], [-11.194, 1.583, 11.501], [-1.599, 4.748, 11.501], [-4.798, 4.748, 11.501], [-7.996, -1.583, 11.501], [-11.194, -1.583, 11.501], [-1.599, 1.583, 11.501], [-4.798, 1.583, 11.501], [-7.996, 1.583, 11.501], [-9.595, 3.166, 11.58], [0.0, 0.0, 11.58], [-3.198, 0.0, 11.58], [-6.397, 0.0, 11.58], [-9.595, 0.0, 11.58], [0.0, 3.166, 11.58], [-3.198, 3.166, 11.58], [-6.397, 3.166, 11.58], [-9.595, 0.0, 9.358], [0.0, 3.166, 9.358], [-3.198, 3.166, 9.358], [-6.397, 3.166, 9.358], [-9.595, 3.166, 9.358], [0.0, 0.0, 9.358], [-3.198, 0.0, 9.358], [-6.397, 0.0, 9.358], [-7.996, 1.583, 9.257], [-11.194, 1.583, 9.257], [-1.599, 4.748, 9.257], [-4.798, 4.748, 9.257], [-7.996, -1.583, 9.257], [-11.194, -1.583, 9.257], [-1.599, 1.583, 9.257], [-4.798, 1.583, 9.257], [-7.996, -1.583, 7.205], [-11.194, -1.583, 7.205], [-1.599, 1.583, 7.205], [-4.798, 1.583, 7.205], [-7.996, 1.583, 7.205], [-11.194, 1.583, 7.205], [-1.599, 4.748, 7.205], [-4.798, 4.748, 7.205], [-6.397, 0.0, 7.0], [-9.595, 0.0, 7.0], [0.0, 3.166, 7.0], [-3.198, 3.166, 7.0], [-6.397, 3.166, 7.0], [-9.595, 3.166, 7.0], [0.0, 0.0, 7.0], [-3.198, 0.0, 7.0]]}, "structure_after_dft": {"cell_A": [[-0.0, 6.331, 0.0], [-12.793, -3.165, 0.0], [0.0, 0.0, 26.476]], "symbols": ["Sn", "S", "S", "Sn", "S", "S", "Sn", "S", "S", "Sn", "S", "S", "Sn", "S", "S", "Sn", "S", "S", "Sn", "S", "S", "Nb", "Nb", "Nb", "Nb", "Nb", "Nb", "Nb", "Nb", "C", "C", "C", "C", "C", "C", "C", "C", "Nb", "Nb", "Nb", "Nb", "Nb", "Nb", "Nb", "Nb", "C", "C", "C", "C", "C", "C", "C", "C", "Nb", "Nb", "Nb", "Nb", "Nb", "Nb", "Nb", "Nb", "C", "C", "C", "C", "C", "C", "C", "C", "Nb", "Nb", "Nb", "Nb", "Nb", "Nb", "Nb", "Nb", "C", "C", "C", "C", "C", "C", "C", "C"], "positions_A": [[-22.618, 2.048, 17.976], [-22.652, 4.218, 19.384], [-20.826, 3.164, 16.384], [-19.002, 2.045, 17.976], [-18.971, 4.223, 19.385], [-17.054, 3.154, 16.399], [-20.811, 5.206, 17.912], [-20.815, 7.265, 19.424], [-19.006, 6.252, 16.404], [-15.354, 2.06, 17.957], [-15.312, 4.184, 19.391], [-13.431, 3.136, 16.42], [-17.142, 5.22, 17.925], [-17.142, 7.3, 19.411], [-15.392, 6.3, 16.421], [-11.686, 2.058, 17.928], [-11.679, 4.143, 19.411], [-9.818, 3.097, 16.409], [-13.476, 5.227, 17.958], [-13.516, 7.352, 19.391], [-11.769, 6.319, 16.406], [-0.039, 0.003, 13.714], [-3.242, 0.004, 13.697], [-6.414, -0.0, 13.668], [-9.572, 0.0, 13.672], [0.045, 3.168, 13.698], [-3.162, 3.169, 13.714], [-6.386, 3.167, 13.725], [-9.609, 3.168, 13.724], [-11.189, -1.588, 13.77], [-1.597, 1.582, 13.771], [-4.799, 1.585, 13.763], [-7.996, 1.587, 13.758], [-11.194, 1.584, 13.764], [-1.601, 4.747, 13.771], [-4.801, 4.743, 13.768], [-7.995, -1.592, 13.766], [-11.194, 1.583, 11.518], [-1.599, 4.748, 11.518], [-4.798, 4.748, 11.518], [-7.996, -1.583, 11.518], [-11.194, -1.583, 11.518], [-1.599, 1.583, 11.518], [-4.798, 1.583, 11.518], [-7.996, 1.583, 11.518], [-9.595, 3.166, 11.604], [0.0, 0.0, 11.604], [-3.198, 0.0, 11.604], [-6.397, 0.0, 11.604], [-9.595, 0.0, 11.604], [0.0, 3.166, 11.604], [-3.198, 3.166, 11.604], [-6.397, 3.166, 11.604], [-9.595, 0.0, 9.397], [0.0, 3.166, 9.397], [-3.198, 3.166, 9.397], [-6.397, 3.166, 9.397], [-9.595, 3.166, 9.397], [0.0, 0.0, 9.397], [-3.198, 0.0, 9.397], [-6.397, 0.0, 9.397], [-7.996, 1.583, 9.268], [-11.194, 1.583, 9.268], [-1.599, 4.748, 9.268], [-4.798, 4.748, 9.268], [-7.996, -1.583, 9.268], [-11.194, -1.583, 9.268], [-1.599, 1.583, 9.268], [-4.798, 1.583, 9.268], [-7.996, -1.583, 7.23], [-11.194, -1.583, 7.23], [-1.599, 1.583, 7.23], [-4.798, 1.583, 7.23], [-7.996, 1.583, 7.23], [-11.194, 1.583, 7.23], [-1.599, 4.748, 7.23], [-4.798, 4.748, 7.23], [-6.397, 0.0, 7.067], [-9.595, 0.0, 7.067], [0.0, 3.166, 7.067], [-3.198, 3.166, 7.067], [-6.397, 3.166, 7.067], [-9.595, 3.166, 7.067], [0.0, 0.0, 7.067], [-3.198, 0.0, 7.067]]}}, {"contact_thickness": "5 planes", "contact_strains": [0.0108, 0.0005], "area_A2": 80.99, "weight": 0.5, "values": {"electron_barrier_eV": 0.17, "hole_barrier_eV": 2.294, "work_function_of_slab_underside_eV": 3.747, "vacuum_level_change_on_adding_sheet_eV": 1.337, "rigid_work_of_separation_J_per_m2": 1.272, "spacing_between_outer_planes_A": 2.629}, "largest_force_eV_per_A": 0.021, "structure_from_learned_potential": {"cell_A": [[-0.0, 6.331, 0.0], [-12.793, -3.165, 0.0], [0.0, 0.0, 28.716]], "symbols": ["Sn", "S", "S", "Sn", "S", "S", "Sn", "S", "S", "Sn", "S", "S", "Sn", "S", "S", "Sn", "S", "S", "Sn", "S", "S", "Nb", "Nb", "Nb", "Nb", "Nb", "Nb", "Nb", "Nb", "C", "C", "C", "C", "C", "C", "C", "C", "Nb", "Nb", "Nb", "Nb", "Nb", "Nb", "Nb", "Nb", "C", "C", "C", "C", "C", "C", "C", "C", "Nb", "Nb", "Nb", "Nb", "Nb", "Nb", "Nb", "Nb", "C", "C", "C", "C", "C", "C", "C", "C", "Nb", "Nb", "Nb", "Nb", "Nb", "Nb", "Nb", "Nb", "C", "C", "C", "C", "C", "C", "C", "C", "Nb", "Nb", "Nb", "Nb", "Nb", "Nb", "Nb", "Nb", "C", "C", "C", "C", "C", "C", "C", "C"], "positions_A": [[-15.954, 2.054, 20.256], [-15.953, 4.187, 21.682], [-14.059, 3.132, 18.725], [-12.31, 2.066, 20.27], [-12.276, 4.196, 21.703], [-10.381, 3.138, 18.71], [-14.118, 5.229, 20.236], [-14.136, 7.329, 21.716], [-12.361, 6.299, 18.7], [-8.656, 2.07, 20.247], [-8.626, 4.184, 21.713], [-6.764, 3.134, 18.696], [-10.459, 5.236, 20.254], [-10.49, 7.354, 21.712], [-8.737, 6.3, 18.714], [-4.996, 2.063, 20.231], [-4.98, 4.16, 21.715], [-3.167, 3.121, 18.688], [-6.805, 5.23, 20.272], [-6.838, 7.362, 21.698], [-5.042, 6.296, 18.725], [-0.044, 0.002, 15.909], [-3.203, 0.002, 15.887], [-6.358, 0.002, 15.903], [-9.544, 0.001, 15.932], [0.032, 3.166, 15.949], [-3.198, 3.168, 15.954], [-6.427, 3.166, 15.951], [-9.646, 3.166, 15.937], [-11.195, -1.582, 16.059], [-1.601, 1.586, 16.058], [-4.799, 1.586, 16.058], [-7.997, 1.584, 16.059], [-11.2, 1.58, 16.058], [-1.604, 4.742, 16.058], [-4.797, 4.742, 16.057], [-7.992, -1.586, 16.059], [-11.194, 1.583, 13.779], [-1.599, 4.748, 13.779], [-4.798, 4.748, 13.779], [-7.996, -1.583, 13.779], [-11.194, -1.583, 13.779], [-1.599, 1.583, 13.779], [-4.798, 1.583, 13.779], [-7.996, 1.583, 13.779], [-9.595, 3.166, 13.817], [0.0, 0.0, 13.817], [-3.198, 0.0, 13.817], [-6.397, 0.0, 13.817], [-9.595, 0.0, 13.817], [0.0, 3.166, 13.817], [-3.198, 3.166, 13.817], [-6.397, 3.166, 13.817], [-9.595, 0.0, 11.541], [0.0, 3.166, 11.541], [-3.198, 3.166, 11.541], [-6.397, 3.166, 11.541], [-9.595, 3.166, 11.541], [0.0, 0.0, 11.541], [-3.198, 0.0, 11.541], [-6.397, 0.0, 11.541], [-7.996, 1.583, 11.544], [-11.194, 1.583, 11.544], [-1.599, 4.748, 11.544], [-4.798, 4.748, 11.544], [-7.996, -1.583, 11.544], [-11.194, -1.583, 11.544], [-1.599, 1.583, 11.544], [-4.798, 1.583, 11.544], [-7.996, -1.583, 9.332], [-11.194, -1.583, 9.332], [-1.599, 1.583, 9.332], [-4.798, 1.583, 9.332], [-7.996, 1.583, 9.332], [-11.194, 1.583, 9.332], [-1.599, 4.748, 9.332], [-4.798, 4.748, 9.332], [-6.397, 0.0, 9.274], [-9.595, 0.0, 9.274], [0.0, 3.166, 9.274], [-3.198, 3.166, 9.274], [-6.397, 3.166, 9.274], [-9.595, 3.166, 9.274], [0.0, 0.0, 9.274], [-3.198, 0.0, 9.274], [-6.397, 3.166, 7.209], [-9.595, 3.166, 7.209], [0.0, 0.0, 7.209], [-3.198, 0.0, 7.209], [-6.397, 0.0, 7.209], [-9.595, 0.0, 7.209], [0.0, 3.166, 7.209], [-3.198, 3.166, 7.209], [-4.798, 4.748, 7.0], [-7.996, -1.583, 7.0], [-11.194, -1.583, 7.0], [-1.599, 1.583, 7.0], [-4.798, 1.583, 7.0], [-7.996, 1.583, 7.0], [-11.194, 1.583, 7.0], [-1.599, 4.748, 7.0]]}, "structure_after_dft": {"cell_A": [[-0.0, 6.331, 0.0], [-12.793, -3.165, 0.0], [0.0, 0.0, 28.716]], "symbols": ["Sn", "S", "S", "Sn", "S", "S", "Sn", "S", "S", "Sn", "S", "S", "Sn", "S", "S", "Sn", "S", "S", "Sn", "S", "S", "Nb", "Nb", "Nb", "Nb", "Nb", "Nb", "Nb", "Nb", "C", "C", "C", "C", "C", "C", "C", "C", "Nb", "Nb", "Nb", "Nb", "Nb", "Nb", "Nb", "Nb", "C", "C", "C", "C", "C", "C", "C", "C", "Nb", "Nb", "Nb", "Nb", "Nb", "Nb", "Nb", "Nb", "C", "C", "C", "C", "C", "C", "C", "C", "Nb", "Nb", "Nb", "Nb", "Nb", "Nb", "Nb", "Nb", "C", "C", "C", "C", "C", "C", "C", "C", "Nb", "Nb", "Nb", "Nb", "Nb", "Nb", "Nb", "Nb", "C", "C", "C", "C", "C", "C", "C", "C"], "positions_A": [[-15.981, 2.045, 20.2], [-15.979, 4.314, 21.634], [-13.897, 3.197, 18.574], [-12.344, 2.052, 20.195], [-12.291, 4.179, 21.607], [-10.381, 3.135, 18.655], [-14.148, 5.22, 20.142], [-14.06, 7.269, 21.654], [-12.362, 6.312, 18.658], [-8.678, 2.059, 20.169], [-8.662, 4.182, 21.619], [-6.809, 3.146, 18.659], [-10.49, 5.225, 20.171], [-10.505, 7.349, 21.619], [-8.789, 6.3, 18.655], [-5.02, 2.053, 20.142], [-5.107, 4.101, 21.655], [-3.19, 2.979, 18.603], [-6.823, 5.217, 20.197], [-6.876, 7.344, 21.608], [-5.272, 6.361, 18.573], [-0.049, 0.02, 15.963], [-3.198, -0.022, 15.911], [-6.347, 0.018, 15.962], [-9.538, -0.008, 15.97], [0.035, 3.185, 15.98], [-3.199, 3.146, 15.989], [-6.431, 3.184, 15.981], [-9.651, 3.159, 15.97], [-11.197, -1.585, 16.032], [-1.605, 1.583, 16.012], [-4.792, 1.584, 16.013], [-7.993, 1.581, 16.031], [-11.196, 1.578, 16.033], [-1.604, 4.738, 16.029], [-4.792, 4.737, 16.029], [-7.994, -1.588, 16.034], [-11.194, 1.583, 13.808], [-1.599, 4.748, 13.808], [-4.798, 4.748, 13.808], [-7.996, -1.583, 13.808], [-11.194, -1.583, 13.808], [-1.599, 1.583, 13.808], [-4.798, 1.583, 13.808], [-7.996, 1.583, 13.808], [-9.595, 3.166, 13.806], [0.0, 0.0, 13.806], [-3.198, 0.0, 13.806], [-6.397, 0.0, 13.806], [-9.595, 0.0, 13.806], [0.0, 3.166, 13.806], [-3.198, 3.166, 13.806], [-6.397, 3.166, 13.806], [-9.595, 0.0, 11.559], [0.0, 3.166, 11.559], [-3.198, 3.166, 11.559], [-6.397, 3.166, 11.559], [-9.595, 3.166, 11.559], [0.0, 0.0, 11.559], [-3.198, 0.0, 11.559], [-6.397, 0.0, 11.559], [-7.996, 1.583, 11.566], [-11.194, 1.583, 11.566], [-1.599, 4.748, 11.566], [-4.798, 4.748, 11.566], [-7.996, -1.583, 11.566], [-11.194, -1.583, 11.566], [-1.599, 1.583, 11.566], [-4.798, 1.583, 11.566], [-7.996, -1.583, 9.347], [-11.194, -1.583, 9.347], [-1.599, 1.583, 9.347], [-4.798, 1.583, 9.347], [-7.996, 1.583, 9.347], [-11.194, 1.583, 9.347], [-1.599, 4.748, 9.347], [-4.798, 4.748, 9.347], [-6.397, 0.0, 9.311], [-9.595, 0.0, 9.311], [0.0, 3.166, 9.311], [-3.198, 3.166, 9.311], [-6.397, 3.166, 9.311], [-9.595, 3.166, 9.311], [0.0, 0.0, 9.311], [-3.198, 0.0, 9.311], [-6.397, 3.166, 7.226], [-9.595, 3.166, 7.226], [0.0, 0.0, 7.226], [-3.198, 0.0, 7.226], [-6.397, 0.0, 7.226], [-9.595, 0.0, 7.226], [0.0, 3.166, 7.226], [-3.198, 3.166, 7.226], [-4.798, 4.748, 7.058], [-7.996, -1.583, 7.058], [-11.194, -1.583, 7.058], [-1.599, 1.583, 7.058], [-4.798, 1.583, 7.058], [-7.996, 1.583, 7.058], [-11.194, 1.583, 7.058], [-1.599, 4.748, 7.058]]}}], "notes_on_the_results": {"notes": ["in the slab's own method the sheet's conduction edge lies at −0.13 eV from the Fermi level, so with 0.1 eV of smearing electrons enter that band and hold the Fermi level there; the electron barrier uses HSE06's edge with its spin–orbit shift, which lies at +0.23 eV from that one", "a bond in the sheet has changed by over 10%, so the barriers only say where the free sheet's edges would lie"]}, "run_times": ["starting structure from the learned potential PET-MAD, 2 runs (85 to 101 atoms): 44 to 48 s each on 16 vCPUs (Intel Xeon).", "r²SCAN+rVV10 relaxation in our DFT code (85 atoms): 543 s on 16 vCPUs (Intel Xeon).", "r²SCAN+rVV10 single point in our DFT code, 2 runs (85 to 101 atoms): 69 to 97 s each on 60 vCPUs (AMD EPYC).", "r²SCAN+rVV10 single points on the whole and its two parts in our DFT code (85 atoms): 318 s on 16 vCPUs (AMD EPYC).", "r²SCAN+rVV10 relaxation in our DFT code (101 atoms): 359 s on 60 vCPUs (AMD EPYC).", "r²SCAN+rVV10 single points on the whole and its two parts in our DFT code (101 atoms): 99 s on 60 vCPUs (AMD EPYC)."]}